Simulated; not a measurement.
{"formula": "MgGa2Te2Se2", "space_group": "P1", "property": "dielectric response", "method": {"name": "r²SCAN perturbation theory for the field, and r²SCAN+rVV10 finite displacements for the vibrations, at 0 K", "program": "dft", "known_error": "In our tests against measurements, in r²SCAN, electronic permittivities of main-group and closed-shell compounds were typically 4% too high (65 crystals), and static ones under 20 were 4% off (85, mostly measured at room temperature)."}, "notes": ["The indices and the reflectance, at normal incidence, hold well below the gap and above the vibrations, and the polarisability is by Clausius and Mossotti's relation. A single permittivity is a mean over directions, and the single index and the reflectance follow from the mean electronic permittivity. The principal indices are listed lowest first, and the birefringence is their spread.", "Tensors have x along a and y in the plane of a and b, and a Born tensor is that of the atom at its site's listed position, with a row for each direction of the field. An element's sites are numbered in the structure's order.", "The listed frequencies are harmonic, at Γ and transverse, with each degenerate set given once. Stability away from Γ wasn't calculated.", "The static permittivity is for a cell that keeps its shape, so it leaves out any part from a piezoelectric strain.", "The values leave out spin–orbit coupling.", "The remaining notes are on the crystal's structure and ground state.", "The gap in r²SCAN+rVV10 is typically 20 to 30% too narrow, by our tests.", "With spin–orbit coupling a gap in r²SCAN+rVV10 is usually too narrow, so it needn't be nearer the real one than the gap without."], "structure": {"cell": {"a": 5.917, "b": 5.981, "c": 6.946, "alpha": 114.32, "beta": 114.44, "gamma": 90.2}, "sites": [["Mg", "1a", 0, 0, 0], ["Ga", "1a", 0.2718, 0.7746, 0.497], ["Ga", "1a", 0.4998, 0.5415, 0.995], ["Te", "1a", 0.1136, 0.16, 0.7195], ["Te", "1a", 0.8678, 0.4167, 0.2758], ["Se", "1a", 0.4026, 0.8986, 0.2599], ["Se", "1a", 0.613, 0.6293, 0.7308]], "relaxed_in": "r²SCAN+rVV10", "starting_structure": "a calculated one from the Open Quantum Materials Database"}, "values": {"static_permittivity": 9.65, "electronic_permittivity": 6.88, "ionic_permittivity": 2.77, "refractive_index": 2.62, "principal_refractive_indices": [2.575, 2.595, 2.697], "birefringence": 0.123, "reflectance_below_the_gap": 0.201, "electronic_polarisability_Å3_per_formula_unit": 31.5, "static_permittivity_tensor": [[9.26, -0.05, 0.08], [-0.05, 9.43, 0.01], [0.08, 0.01, 10.3]], "electronic_permittivity_tensor": [[6.64, -0.03, 0.08], [-0.03, 6.79, -0.17], [0.08, -0.17, 7.21]], "born_charges_e": [{"site": "Mg", "mean": 2.04, "tensor": [[2.13, 0.37, -0.02], [-0.37, 2.18, -0.04], [-0.12, 0.01, 1.81]]}, {"site": "Ga1", "mean": 2.56, "tensor": [[2.47, 0.46, -0.05], [-0.51, 2.46, 0.04], [0.09, 0, 2.74]]}, {"site": "Ga2", "mean": 2.57, "tensor": [[2.43, -0.62, 0], [0.61, 2.46, -0.05], [0.13, 0.09, 2.81]]}, {"site": "Te1", "mean": -1.58, "tensor": [[-1.3, -0.32, 0.22], [-0.24, -1.8, -0.33], [0.23, -0.32, -1.65]]}, {"site": "Te2", "mean": -1.5, "tensor": [[-1.71, 0.19, -0.28], [0.34, -1.28, -0.5], [-0.39, -0.55, -1.51]]}, {"site": "Se1", "mean": -2.06, "tensor": [[-2.2, 0.23, 0.63], [0.37, -1.83, 0.26], [0.49, 0.2, -2.14]]}, {"site": "Se2", "mean": -2.03, "tensor": [[-1.83, -0.3, -0.5], [-0.21, -2.2, 0.6], [-0.44, 0.58, -2.07]]}], "infrared_active_frequencies_cm-1": [67, 69, 87, 91, 94, 108, 116, 153, 168, 191, 210, 219, 229, 232, 238, 249, 260, 286], "permittivity_that_each_adds": [0.07, 0.09, 0.04, 0.02, 0.09, 0.17, 0.0, 0.01, 0.01, 0.41, 0.18, 0.26, 0.15, 0.3, 0.03, 0.4, 0.32, 0.22], "other_optical_frequencies_cm-1": [], "highest_polar_longitudinal_frequency_cm-1": 303}, "ground_state": {"method": "r²SCAN+rVV10", "program": "dft", "energy_above_hull_meV_per_atom": 37, "magnetic_order": "none"}, "notes_on_the_results": {"notes": ["Of the 2.77 that the ions add to the mean permittivity, 0.41 comes from the vibration at 191 cm⁻¹ (kinetic energy 61% Ga and 33% Te), 0.40 from that at 249 cm⁻¹ (72% Mg and 14% Ga) and 0.32 from that at 260 cm⁻¹ (84% Mg and 11% Se). The lowest vibration that adds 0.1 or more is at 108 cm⁻¹ (46% Se, 30% Ga and 22% Te), and adds 0.17. The polar vibrations' mean frequency, weighted by what each adds and taken over inverse squares, is 169 cm⁻¹. That leaves out those under 69 cm⁻¹, which together add only 0.07.", "The lowest optical vibration's kinetic energy is 59% Te, 21% Se and 14% Ga, and the highest one's 79% Mg and 17% Se."]}, "run_times": {"this_property": ["r²SCAN+rVV10 finite-difference Γ-point phonons with their ground state (7 atoms, 96 k-points): 3.4 min on 16 vCPUs (Intel Xeon).", "r²SCAN DFPT permittivity and Born charges with their ground state (7 atoms, 96 k-points, further k-points of its own for the field's response): 91 s on 16 vCPUs (Intel Xeon).", "Together these used 78 vCPU-minutes."]}}